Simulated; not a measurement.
{"fragment": "Rh(acac)(cod)", "formula": "RhC13H19O2", "covered_by": "H*, 16 in the cell, or 10.2 a nm²", "abbreviations": {"acac": "acetylacetonate, C5H7O2", "cod": "1,5-cyclooctadiene, C8H12"}, "face": "Rh(111)", "about": "Part of a network of reactions for the thermal atomic layer deposition of Rh on itself. The slab was cut from the crystal at rev-vdW-DF2's lattice (a = 3.811 Å), and is 6.6 Å thick, with its lowest 50% of atoms held. In rev-vdW-DF2's tests of this slab with Cl, CO and an adatom, a finer k-mesh than the energies' moved an energy of adsorption by up to 0.01 eV (0.6%), a wider cell (where the site was the same) by 0.04 eV (2.1%), and more held layers by 0.06 eV (3.0%), where the percentages are of those energies' mean size. The clean slab has no moment in rev-vdW-DF2, but r²SCAN+rVV10 has a magnetic state that is 3 meV an atom lower, which isn't used.", "method": "Plane-wave PAW DFT in our DFT code. rev-vdW-DF2 made the structures and vibrations, from starts that learned potentials proposed, and r²SCAN+rVV10, optB88-vdW and RPBE are single points on those structures. optB88-vdW is close kin to rev-vdW-DF2, so their agreement shows little. RPBE has no dispersion, so it binds large fragments too weakly, to the slab and to each other. A star marks what is adsorbed. Energies are electronic, with no zero-point energy unless they say so. PET-MAD ran with D3 dispersion. The slab is Rh100, with its lowest 50 atoms held, in a cell of 1.57 nm² by 27.5 Å, with a dipole correction. Its k-mesh is 2×2 shifted for structures and 3×3 for energies, which are extrapolated from a Gaussian smearing of 0.2 eV. Each energy had a search for lower electronic states. rev-vdW-DF2's also tested for a magnet, and the other methods have spin only where it found one. In a bond or a structure the slab's atoms are marked (s) and the layer's (l), and z is from the slab's highest atom under the layer alone. Atoms count as bonded within 1.22 times the sum of their covalent radii plus 0.1 Å, and hollows of different stacking aren't told apart. Wavenumbers are with the slab held still, so by the reduced mass the stretch of a bond to one of its atoms is too low, by up to about half where that atom is much the lighter. The layer is held still too, so the stretch of a heavy atom's bond to one of its light atoms can be several times too low. The layer's copies are spectators, and whatever the equation names is added to them. Every structure has that same count, which stay whole on the slab but are arranged anew, and its energy is taken against the layer alone, as its own search arranged it, which needn't be the lowest way. What is added can squeeze the spectators into the rest of a small cell, which can cost more than on a wide face at this coverage. Only a metal atom that is added, bare or in a complex, may bond to spectators, and not if one of its ligands is their like. Any other bond to one counts as another species, and so as another step. Whether such a layer would form, or last at a process's temperature, isn't tested here.", "the_layer_alone_in_rev-vdW-DF2": {"copies_by_their_bonds": {"H to 3 Rh": 16}}, "known_errors": ["Against 9 binding energies of H, O and small molecules on Ru, Rh and Ir, derived from measurements, the mean absolute error was 0.33 eV (29% of the mean size) in rev-vdW-DF2, 0.49 (43%) in r²SCAN+rVV10, 0.33 (29%) in optB88-vdW and 0.29 (25%) in RPBE. In rev-vdW-DF2, all of them were too strong. RPBE's error is mostly that of NH₃ and two alkanes, which it binds too weakly or not at all. In rev-vdW-DF2, 7 differences between them of over 0.2 eV (0.61 on average) were 25% off, and 100% had the right sign. So rev-vdW-DF2 missed our pass mark (0.2 eV and 25%, with differences under 50% off and 85% right in sign). Trends between faces are barely tested. No measured case had a halogen, a precursor or a large ligand, or was on Mo or a compound.", "In all 26 whole reactions that were checked against tabulated enthalpies (of metal halides, carbonyls and RuO₄), all four methods put the way from the gaseous precursor to the film too far uphill, by a mean 1.6 to 1.9 eV a molecule (47% to 57% of the mean size). Their spread doesn't show this error, and how it's shared among the steps is unknown.", "That check is of clean faces. Among spectators only two values were checked, water's binding among O on Ru and CO's barrier to burning among O on Rh (with 0.44 of a layer, against the measured 0.5), and the mean absolute error was 0.18 eV (20% of the mean size) in rev-vdW-DF2, 0.33 (37%) in r²SCAN+rVV10, 0.18 (21%) in optB88-vdW and 0.27 (30%) in RPBE. These are too few for a pass.", "A lower arrangement may exist. A fragment that is no step's reactant has seldom had such a start.", "Of 161 random states and tops on covered faces, a search twice as long from another seed found one lower by over 0.1 eV for 29 (18%), by 1.12 eV at most, and only a higher one for 25. It found one for 1 of the 2 that had none.", "In 14 random cases with no spin in the narrower cells, VASP's r²SCAN+rVV10 gave the saddles' heights over their two ends within 0.008 eV of this program's on average (1.0% of their mean size), and 0.04 eV at worst."], "search": "The learned potential PET-MAD relaxed 56 starts, and then 72 changes to the lowest. The starts brought the free molecule down onto the layer or into a hole in it, or took its poses from the clean face, so a lower form may lie behind a barrier. Another learned potential relaxed the lowest again. DFT relaxed 5 of the proposed structures.", "reaction": "Rh(acac)(cod)(g) → Rh(acac)(cod)*", "its_energy_eV": {"covered": {"rev-vdW-DF2": -2.34, "r²SCAN+rVV10": -3.02, "optB88-vdW": -2.42, "RPBE": 0.88, "range": "3.90 eV, 180% of their mean size (0.68 eV without RPBE)", "signs": "differ, but only by RPBE's"}, "clean": {"rev-vdW-DF2": -2.69, "r²SCAN+rVV10": -3.38, "optB88-vdW": -2.74, "RPBE": 0.5}}, "rise_from_the_clean_face_eV": {"rev-vdW-DF2": 0.35, "r²SCAN+rVV10": 0.36, "optB88-vdW": 0.32, "RPBE": 0.38, "range": "0.06 eV, 17% of their mean size (0.04 eV without RPBE)", "signs": "agree"}, "entrance": "PET-MAD pressed the molecule through the layer onto the slab and lifted it off in several ways, and DFT relaxed only the highest point of the lowest one or two, with the height of its centre held and springs that keep its bonds from stretching far, which can raise it. A point whose layer then moved by over 0.8 Å is passed over, so the easiest way in may be lower. It lay 3.0 Å from the slab, and at -0.93 eV against the free molecule in rev-vdW-DF2. So no clear barrier over the gas was seen, but the potential may hide one further in.", "in_rev-vdW-DF2": {"bonded": "Rh to 2 Rh; C to 1 Rh (×3); O to 1 Rh (×2)", "bonded_on_the_clean_face": "Rh to 2 Rh; C to 1 Rh (×3); O to 1 Rh (×2)", "bonds_to_the_slab_Å": {"Rh1–Rh(s)": [3.08, 3.1], "C6–Rh(s)": [2.22], "O7–Rh(s)": [2.14], "C8–Rh(s)": [2.17], "C10–Rh(s)": [2.17], "O15–Rh(s)": [2.08]}, "own_bonds_Å": {"C2–C6": 1.51, "Rh1–O7": 2.09, "C6–O7": 1.37, "C6–C8": 1.44, "C8–C10": 1.47, "C10–C11": 1.52, "Rh1–O15": 2.11, "C10–O15": 1.39, "Rh1–C16": 2.12, "Rh1–C18": 2.13, "C16–C18": 1.41, "C18–C20": 1.51, "C20–C23": 1.54, "Rh1–C26": 2.16, "C23–C26": 1.52, "Rh1–C28": 2.11, "C26–C28": 1.41, "C28–C30": 1.51, "C16–C33": 1.52, "C30–C33": 1.54}, "bader_charge_e": -0.28, "bader_charges_e": {"Rh1": 0.64, "C2": 0.03, "C6": 0.51, "O7": -1.02, "C8": -0.09, "C10": 0.47, "C11": 0.03, "O15": -1.0, "C16": -0.07, "C18": -0.08, "C20": 0.04, "C23": 0.05, "C26": -0.09, "C28": -0.07, "C30": 0.05, "C33": 0.05}, "work_function_eV": {"the_layer_alone": 5.46, "with_it": 4.22}, "wavenumbers_cm-1": "45 54 72 79 87 97 119 168 177 180 181 198 238 241 251 256 266 281 296 329 347 367 379 385 411 431 448 478 493 501 522 559 566 648 669 684 770 782 800 814 821 828 852 860 876 882 933 948 961 967 984 991 995 1001 1004 1053 1057 1074 1141 1145 1159 1167 1193 1197 1213 1225 1248 1276 1285 1308 1317 1340 1344 1346 1352 1391 1394 1403 1417 1419 1421 1427 1433 1453 1457 1471 2849 2897 2900 2901 2902 2931 2935 2949 2954 2962 2969 2974 2990 2996 3020 3022 3023 3032 3037", "to_the_nearest_spectators_Å": ["H4–H(l) 2.32", "H22–H(l) 2.35", "H22–H(l) 2.48"], "structure_Å": "Rh1 0.00 0.00 2.71; C2 -1.99 3.62 2.89; H3 -1.80 3.41 3.96; H4 -1.23 4.34 2.55; H5 -2.99 4.05 2.78; C6 -1.85 2.31 2.14; O7 -0.55 1.91 2.06; C8 -3.00 1.44 2.10; H9 -3.91 1.89 2.52; C10 -3.05 -0.03 2.06; C11 -3.88 -0.70 3.14; H12 -3.38 -0.55 4.11; H13 -3.98 -1.77 2.94; H14 -4.88 -0.25 3.19; O15 -1.83 -0.68 1.90; C16 1.00 0.90 4.34; H17 0.56 1.91 4.40; C18 1.93 0.67 3.31; H19 2.19 1.53 2.66; C20 2.95 -0.44 3.34; H21 3.76 -0.21 4.06; H22 3.43 -0.48 2.34; C23 2.33 -1.83 3.62; H24 2.88 -2.59 3.05; H25 2.44 -2.10 4.68; C26 0.86 -1.91 3.23; H27 0.64 -2.61 2.41; C28 -0.21 -1.59 4.08; H29 -1.17 -2.06 3.85; C30 -0.09 -1.06 5.49; H31 -1.08 -0.67 5.79; H32 0.13 -1.88 6.20; C33 0.95 0.07 5.61; H34 1.95 -0.35 5.82; H35 0.70 0.71 6.46; Rh(s) -1.31 -0.31 -0.09; Rh(s) 1.36 -0.27 -0.04; Rh(s) -2.66 2.13 0.08; Rh(s) 0.00 2.06 -0.01; Rh(s) -3.94 -0.23 0.10; H(l) -1.34 6.00 0.94; H(l) 4.04 1.31 0.93; H(l) 5.41 -1.03 0.94"}, "run_times": ["a search for a fragment's layers with the learned potential PET-MAD (137 atoms): 1,607 s on 16 vCPUs (AMD EPYC).", "anneals by molecular dynamics, and relaxations with a learned potential, and not DFT (116 atoms): 69 s on one shared H100.", "relaxations with a learned potential, and not DFT, 2 runs (116 to 151 atoms): 1 to 2 s each on one shared H100.", "rev-vdW-DF2 relaxation of a slab in our DFT code, 9 runs (116 to 151 atoms): 57 to 984 s each on 16 vCPUs (AMD EPYC, Intel Xeon).", "rev-vdW-DF2 single point on a slab in our DFT code, with a search for lower electronic states, 6 runs (116 to 151 atoms): 74 to 4,224 s each on 16 vCPUs (AMD EPYC, Intel Xeon).", "a search for a fragment's poses with the learned potential PET-MAD (135 atoms): 2,110 s on 16 vCPUs (AMD EPYC).", "a search for a fragment's poses among spectators with the learned potential PET-MAD (151 atoms): 1,781 s on 16 vCPUs (Intel Xeon).", "r²SCAN+rVV10 single point on a slab in our DFT code, with a search for lower electronic states, 3 runs (116 to 151 atoms): 436 to 737 s each on 16 vCPUs (AMD EPYC, Intel Xeon).", "optB88-vdW single point on a slab in our DFT code, with a search for lower electronic states, 2 runs (116 to 151 atoms): 119 to 244 s each on 16 vCPUs (AMD EPYC).", "RPBE single point on a slab in our DFT code, with a search for lower electronic states, 2 runs (116 to 151 atoms): 121 to 151 s each on 16 vCPUs (AMD EPYC, Intel Xeon).", "rev-vdW-DF2 force constants of an adsorbate by finite differences in our DFT code, 6 runs (151 atoms): 1,455 to 5,010 s each on 16 vCPUs (AMD EPYC, Intel Xeon).", "rev-vdW-DF2 relaxation with a molecule's height held in our DFT code, with the learned potential PET-MAD choosing the steps (151 atoms): 804 s on 16 vCPUs (AMD EPYC).", "rev-vdW-DF2 single point on a slab in our DFT code, with a search for lower electronic states (151 atoms): 493 s on 32 vCPUs (AMD EPYC).", "optB88-vdW single point on a slab in our DFT code, with a search for lower electronic states (151 atoms): 510 s on 32 vCPUs (AMD EPYC).", "RPBE single point on a slab in our DFT code, with a search for lower electronic states (151 atoms): 395 s on 32 vCPUs (AMD EPYC)."]}